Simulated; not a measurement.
{"formula": "Rb2TeI6", "space_group": "Fm-3m", "property": "relaxed structure and ground state", "method": {"name": "r²SCAN0", "program": "dft", "in_general": "The crystal is relaxed with density functional theory in a plane-wave PAW code, using r²SCAN0, a hybrid of r²SCAN with a quarter of exact exchange, with spin. DFT starts from a learned potential's guess (PET-MAD or PET-OMat) where that lies near the starting structure, and from the starting structure too where the guess goes far. A few collinear magnetic orders are tried wherever a moment survives, and the relaxation keeps the starting symmetry unless such an order lowers it. All this is at 0 K, for perfectly ordered crystals, without zero-point energy, spin–orbit coupling, a Hubbard U or long-range dispersion forces. Here r²SCAN relaxes each crystal first and searches its magnetic orders. r²SCAN0 then relaxes it again on a coarser k-mesh, and its energy is corrected to the usual mesh by the change that r²SCAN shows between the two. In HSE06, where we tested it, that leaves an error of about 2 meV per atom in an insulator, and up to 20 in a metal. Where both functionals give a crystal no moments and a gap of over 0.15 eV, and r²SCAN shows that the coarser mesh displaces its structure, that is corrected in the same way.", "caveats": ["r²SCAN0 is meant for wide gaps. In our tests, those that it put under 5 eV were 0.8 eV too wide on average.", "Spin–orbit coupling, which is left out, may narrow this gap. In our tests on 207 iodides, pooled over methods from PBE and r²SCAN to hybrids and G₀W₀, it took 0.2 eV off the gap in the median, and up to 0.5."]}, "values": {"volume_Å3_per_atom": 44.62, "density_g_per_cm3": 4.38, "formation_energy_eV_per_atom": -0.898, "band_gap_eV": 2.55, "least_direct_gap_eV": 2.89, "magnetic_order": "none"}, "structure": {"cell": {"a": 11.712}, "sites": [["Rb", "8c", 0.25, 0.25, 0.25], ["Te", "4a", 0, 0, 0], ["I", "24e", 0.2494, 0, 0]], "relaxed_in": "r²SCAN0", "starting_structure": "a calculated one from the Materials Cloud three-dimensional crystals database, as copied in the data set Massive Atomic Diversity", "before_relaxation": {"space_group": "Fm-3m", "cell": {"a": 11.494}, "sites": [["Rb", "8c", 0.25, 0.25, 0.25], ["Te", "4a", 0, 0, 0], ["I", "24e", 0.2546, 0, 0]]}}, "notes_on_the_results": {"notes": ["Relaxed Rb₂TeI₆: space group Fm-3m, 9 atoms in the primitive cell, 44.62 Å³ per atom, 4.38 g/cm³", "Neighbours: Rb has 12 I at 4.14 Å [RbI₁₂ cuboctahedron]. Te has 6 I at 2.92 Å [TeI₆ octahedron]. I has 1 Te at 2.92 Å and 4 Rb at 4.14 Å.", "Formation energy: −0.898 eV per atom, from bcc Rb (space group Im-3m), trigonal Te (space group P3_121) and solid I₂ (space group Cmce).", "Magnetism: no moments.", "r²SCAN had relaxed the crystal to 45.36 Å³ per atom.", "Band gap (r²SCAN0): 2.55 eV, indirect, from W to L. The least direct gap is 2.89 eV, at L. Spin–orbit coupling, which is left out, may narrow this gap. In our tests on 207 iodides, pooled over methods from PBE and r²SCAN to hybrids and G₀W₀, it took 0.2 eV off the gap in the median, and up to 0.5. On this structure r²SCAN's gap is 1.58 eV, and its least direct gap is 1.90 eV. r²SCAN0 is meant for wide gaps. In our tests, those that it put under 5 eV were 0.8 eV too wide on average."]}, "run_times": {"this_calculation": ["r²SCAN single point, 3 runs (9 atoms): from 6 s (16 k-points) to 10 s (5×5×5 k-mesh) on 4 vCPUs, summing to 24 s.", "r²SCAN relaxation, 2 runs (9 atoms): 10 s (3×3×3 k-mesh, 5 steps) and 10 s (5×5×5 k-mesh, 2 steps) on 4 vCPUs (AMD EPYC).", "r²SCAN0 relaxation (9 atoms, 16 k-points, 5 steps): 33 s on 16 vCPUs (AMD EPYC).", "r²SCAN single point with band energies, 3 runs (9 atoms, 3×3×3 k-mesh): from 9 s (bands at 22 k-points) to 10 s (bands at 15 k-points) on 4 vCPUs (AMD EPYC), summing to 28 s.", "r²SCAN0 single point with band energies (9 atoms, 3×3×3 k-mesh, bands at 2 k-points): 24 s on 16 vCPUs (AMD EPYC).", "Together these used 20 vCPU-minutes."]}}